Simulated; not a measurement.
{"formula": "Mg6Zn2Al", "space_group": "Immm", "property": "orbital make-up of the electronic states", "method": {"name": "r²SCAN, with Löwdin's projections of the states", "program": "our DFT code", "known_error": "In our tests on 61 crystals, our DFT code and VASP agreed within 0.05 eV on a centre and 1 point on a share nine times in ten, but another choice of orbitals often changes a share by 10 to 60% of itself, and typically moves a centre by 0.1 eV, or by 0.3 for an early metal's d and 0.7 for a metal's p."}, "notes": ["Our DFT code projects the states on free atoms' orbitals, made orthogonal by Löwdin's method, and our own script averages over energy, so counts and shares are approximate.", "A shell's centre is the mean energy of the middle 80% of its filled states, over all its element's atoms, and its marks are the means around their 10% and 90% points. Its count includes its share of the bonds, so a formally empty shell has one too.", "In our tests against measurement (in arXiv:1505.05245 and arXiv:2007.11150), r²SCAN put the d states of Zn and Cd 1.6 to 3.2 eV too high.", "Energies are from the Fermi level, and states are counted down to −17 eV. A shell may have gaps between its marks, so its centre is a mean and needn't be a level. Weight in a distant band can pull a mark far out, and the centre too.", "Densities of states are of both spins, and are converged to about 5%, except beside narrow peaks and in dips. Those at the Fermi level are averaged over about 0.1 eV, so beside a steep edge they take in its tail."], "caution": "Some of these results are doubtful; see the notes after them.", "structure": {"cell": {"a": 8.347, "b": 8.913, "c": 9.698}, "sites": [["Mg", "8l", 0, 0.2096, 0.1718], ["Mg", "8m", 0.304, 0, 0.2516], ["Mg", "8n", 0.3109, 0.2821, 0], ["Zn", "4e", 0.1613, 0, 0], ["Zn", "4i", 0, 0, 0.372], ["Al", "2b", 0, 0.5, 0.5], ["Al", "2d", 0.5, 0, 0.5]], "relaxed_in": "r²SCAN", "starting_structure": "a calculated one from the Alexandria database"}, "values": {"filled_shells": {"Zn 3d": {"electrons_per_atom": 10.0, "centre_eV": -7.77, "lower_mark_eV": -8.0, "upper_mark_eV": -7.6}, "Al 3p": {"electrons_per_atom": 3.6, "centre_eV": -2.67, "lower_mark_eV": -5.3, "upper_mark_eV": -0.7}}, "states_at_the_fermi_level_per_eV_per_atom": 0.34, "mean_states_per_eV_per_atom_in_ranges_from_the_fermi_level": {"−1.5 to 0 eV": 0.34, "−0.3 to 0 eV": 0.34, "0 to 0.3 eV": 0.33, "0 to 1.5 eV": 0.37}, "shares_at_the_fermi_level_percent": {"Al 3p": 15, "the rest": 85}, "states_at_the_fermi_level_per_eV_per_atom_of_its_element": {"Zn 3d": 0.005, "Al 3p": 0.44}}, "ground_state": {"method": "r²SCAN", "program": "our DFT code", "energy_above_hull_meV_per_atom": 33, "magnetic_order": "none"}, "notes_on_the_results": {"notes": ["Within 1.5 eV of the Fermi level the density of states, per eV and atom and averaged over about 0.1 eV, is highest (0.43) at +0.70 eV. Within 1.5 eV of the Fermi level it is lowest (0.31) at −0.75 eV.", "The rest of the states lies in shells that aren't named, such as most elements' outer s, or in no orbital, as between the atoms. At the Fermi level it is so large that the named shells are a poor description. Most metals' empty p shells aren't projected on, so their neighbours' counts and shares take in part of that weight."]}, "run_times": {"this_property": ["Our DFT code, r²SCAN single point with density of states (18 atoms, 6×6×6 k-mesh, 11×11×11 k-mesh for the density of states): 51 s on 16 vCPUs (AMD EPYC)."]}}